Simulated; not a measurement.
{"formula": "CrAs3", "space_group": "Im-3", "property": "plasma frequency and Fermi velocity", "method": {"name": "r²SCAN", "program": "The DFT code and BoltzTraP2 26.3.1", "known_error": "In our tests on 28 metals, its plasma frequencies missed the measured ones by 13% in the median and were mostly too high, most of all in the magnets Fe and FeSn, at 1.7 and 2.6 times the measured."}, "notes": ["BoltzTraP2 interpolated the bands from 45 irreducible k-points. The sums over the Fermi surface are at 300 K, without spin–orbit coupling. The plasma frequency is Drude's, unscreened. All electrons are taken to have one mean free path λ, which isn't calculated. Correlations that make electrons heavier are left out.", "These are the figures of the magnetic order that is given, and can change much with that order.", "The remaining notes are on the crystal's structure and ground state.", "r²SCAN puts the magnetic metals Cr, Fe and Co too low in energy beside many of their compounds, so one that has been made can seem unstable, most of all where that element is among its competing phases.", "r²SCAN can give a metal moments that are too large, or that the real one lacks, and can choose the wrong order."], "values": {"plasma_frequency_eV": 1.24, "rms_fermi_velocity_1e5_m_per_s": 3.14, "resistivity_times_mean_free_path_1e-16_ohm_m2": 123, "spin_polarisation_of_current_percent": -52}, "structure": {"cell": {"a": 8.664}, "sites": [["Cr", "8c", 0.25, 0.25, 0.25], ["As", "24g", 0, 0.1416, 0.3537]], "relaxed_in": "r²SCAN", "starting_structure": "a calculated one, made by putting other elements into a structure from the Materials Project or the Crystallography Open Database and relaxing it with the learned potential PET-OMat"}, "ground_state": {"method": "r²SCAN", "program": "dft", "energy_above_hull_meV_per_atom": 1, "magnetic_order": "ferromagnetic"}, "notes_on_the_results": {"notes": ["The mean plasma frequency is 0.61 eV for the majority spin and 1.08 eV for the minority spin, which add in squares. In these sums the two spins have 0.01 and 0.11 states per eV and atom, with root-mean-square velocities of 5.82 and 2.84 × 10⁵ m/s. With one relaxation time, the current's spin polarisation is 52%, in favour of the minority spin."]}, "run_times": {"this_property": ["r²SCAN single point with band energies, 3 runs (16 atoms, 256 k-points, spin-polarised): from 21 s (bands at 45 k-points) to 80 s (bands at 320 k-points) on 16 vCPUs, summing to 2.4 min.", "BoltzTraP2, band interpolation and Boltzmann transport, 2 runs (16 atoms, 5 bands): 2 s (18 irreducible k-points) and 3 s (45 irreducible k-points) on 4 vCPUs (AMD EPYC).", "Together these used 39 vCPU-minutes."]}}